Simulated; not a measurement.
{"formula": "Sr2Pd3ZnGe4", "space_group": "P-4m2", "property": "optical response and colour of a metal", "method": {"name": "r²SCAN", "program": "dft", "known_error": "In our tests on 21 metals, its reflectance near 633 nm missed the measured one by 4 percentage points in the median, but by 19 to 28 in copper, TiN and AuAl₂, and in an earlier test by 38 in VN."}, "notes": ["The spectrum is that of independent particles, without local fields or spin–orbit coupling. The free electrons' damping isn't calculated, but taken as 0.1 eV. The transitions between bands are smeared by 0.1 eV, and their lifetimes, which would smooth peaks and dips, are left out.", "A reflectance is a flat surface's at normal incidence, and the colour is that of its mirror reflection in daylight. They and ε are means over polarisations. The film is free-standing and has that mean ε, and the sunlight is AM1.5G. The sphere is far smaller than the wavelength, and a value for a range is a mean over photon energy.", "The lowest plasmon is taken as the first energy at which ε₁ rises through zero with an ε₂ under 2, or under 5 if that zero is sharp. The strongest peak of energy loss can lie far higher. Over 8 eV ε₁ often grazes zero, so the plasmon can be many eV wide, and another zero could have counted. Its energy hasn't been tested against measurement."], "values": {"unscreened_plasma_energy_of_free_electrons_eV": 5.03, "least_unscreened_plasma_energy_over_polarisations_eV": 3.64, "polarisation_of_plasmon_and_onset": "across c", "lowest_plasmon_eV": 13.03, "interband_onset_eV": null, "reflectance_percent": {"450 nm": 46, "550 nm": 58, "633 nm": 64, "650 nm": 65}, "permittivity_at_633_nm": {"ε1": -8.8, "ε2": 11}, "interband_ε2": {"0.5 eV": 61, "0.75 eV": 39, "1 eV": 26, "1.25 eV": 20, "1.5 eV": 19, "2 eV": 10, "3 eV": 6.5, "5 eV": 7.4}, "plasmonic_quality_−ε1/ε2_at_633_nm": 0.78, "colour_CIELAB": {"L*": 81, "a*": 1, "b*": 13, "C*": 13}, "sunlight_absorbed_by_an_opaque_piece_percent": 35, "daylight_through_a_10_nm_film_percent": 42, "width_of_hyperbolic_range_eV": 0.0, "absorption_of_a_small_sphere_in_water_um2_per_um3": {"400 to 700 nm": 31, "700 to 1350 nm": 5.3}, "mean_interband_ε2_from_800_to_2500_nm": 30}, "structure": {"cell": {"a": 4.374, "c": 10.367}, "sites": [["Sr", "2g", 0, 0.5, 0.2504], ["Pd", "1a", 0, 0, 0], ["Pd", "2g", 0, 0.5, 0.6239], ["Zn", "1b", 0.5, 0.5, 0], ["Ge", "1c", 0.5, 0.5, 0.5], ["Ge", "1d", 0, 0, 0.5], ["Ge", "2g", 0, 0.5, 0.8687]], "relaxed_in": "r²SCAN", "starting_structure": "a calculated one from the Alexandria database"}, "ground_state": {"method": "r²SCAN", "program": "dft", "energy_above_hull_meV_per_atom": 33, "magnetic_order": "none"}, "notes_on_the_results": {"notes": ["The free electrons' plasma energy is 5.03 eV (5.6 across c and 3.6 along c). The plasmon is given for light polarised across c, where the crystal conducts best. That polarisation's ε₁ first rises through zero at 3.52 eV, but with an ε₂ of 5.6 that is too damped to count as a plasmon. The lowest zero that is sharp, or has little loss, is the plasmon at 13.03 eV. By axis, the lowest plasmons are: none under 8 eV (a zero at 3.52 eV is too damped) across c and 2.98 eV along c.", "Up to 8 eV, the mean ε₂ of the transitions between bands has a local peak of 7.6 at 4.2 eV. For light polarised across c, the ε₂ of the transitions between bands is already over 1 at 0.3 eV, the lowest energy that is looked at, so no onset is given. A clear window, in which it stays under 1 just above the plasmon, is looked for only where the plasmon lies under 5 eV.", "At 633 nm, depending on the polarisation, it reflects 62% across c and 68% along c, a contrast of 7 points by the unrounded values.", "Between 0.5 and 5 eV, a small sphere of it in water absorbs with its most prominent peak at 2.73 eV, where its cross-section for each volume is 45 μm² per μm³ and ε is −2.7 + 3.7i for the polarisation that absorbs most. By 5 eV that cross-section has risen further, to 56. The sphere's plasmon needs ε₁ near −3.5 and a small ε₂.", "From 2.99 eV to 3.52 eV, ε₁ is negative for one polarisation and positive for another, and that is the widest of several such stretches. But to count as hyperbolic it has to be larger in size than ε₂ in both, and no such range is 0.05 eV wide. Within that stretch it comes nearest at 3.12 eV, where ε is −2.4 + 7.3i across c and 1.7 + 3.5i along c."]}, "run_times": {"this_property": ["r²SCAN single point with independent-particle optics (10 atoms, 294 k-points, 147-point k-mesh for the optics, 157 bands, k·p interpolation between the k-points): 96 s on 4 vCPUs (AMD EPYC)."]}}